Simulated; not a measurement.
{"material": "ZrO2 with Sr on 3.12% of the cation sites and compensating vacancies on 1.56% of the O sites, as a (111) film at 0% biaxial strain", "series": ["Fluorite oxides with 1 Sr on cation sites and 1 anion vacancy, in a cell of 32 formula units, as a (111) film at 0% strain: the host changes", "ZrO2 with 1 X on cation sites and 1 anion vacancy, in a cell of 32 formula units, as a (111) film at 0% strain: the element X changes", "ZrO2 with n Sr on cation sites and n anion vacancies, in a cell of 32 formula units, as a (111) film at 0% strain: the number n changes", "ZrO2 with 1 Sr on cation sites and 1 anion vacancy, in a cell of 32 formula units, as a (111) film: the strain changes"], "method": "Plane-wave PAW DFT in our DFT code, with static nuclei, in a neutral periodic cell of 32 formula units, Zr31SrO63. Structures were searched with the learned potential PET-MAD, which also proposed the steps, and relaxed on r²SCAN+rVV10's forces at the k-point (¼, ¼, ¼). Values in r²SCAN, PBEsol and LDA are each relaxed again in that functional, on its own lattice, and HSE06's are single points on the r²SCAN+rVV10 structures. Energies, gaps and charges are taken on four k-points that include Γ, after a search for lower electronic states, which also tries spin in the main method, and in the others if the gap is narrow. A gap is between the last filled and the first empty level there, a defect's included. The smooth cutoff is centred at 570 eV, or 510 eV in HSE06. The film is a bulk cell with no surfaces, whose plane is held at this strain from the same composition's stress-free polar phase (positive is tensile). It can stretch and shear out of that plane. The polar phase's long axis is a, its polar and spacer layers alternate along b, and its polar axis is c. Space groups are those of the pure oxides. Each phase was tested for a plateau by relaxing its atoms further, towards 0.001 eV/Å, and then its cell if they moved, and any fall of over 0.5 meV per formula unit was kept. The cations are in one fixed quasi-random arrangement. Coordinations are Hoppe's effective ones, with their weighted bond lengths. PET-MAD tried each compensating vacancy or guest anion on each site in turn, separately in each stress-free phase. The search for the tetragonal phase leans against forms in which Hf and Zr lose their eighth bond, and of two searches for a sevenfold phase, one that keeps it whole is preferred to one that half collapses. Each rival phase is clamped to the same plane, in the lowest of the orientations that fit it best. The polar phase has the film's named orientation, and is listed again in its own lowest one, which is the fair match for its rivals. Lattices are in the first one's axes. The orientations that are tried follow the pure phase's shape and symmetry, so with dopants or vacancies an untried one can lie lower. Only a second search, over more orientations, found the monoclinic phase. The first search's cell relaxed to a structure nearer to the tetragonal phase, and ended 36.7 meV per formula unit lower in r²SCAN+rVV10. The other methods keep the main one's orientations, which needn't be their lowest, as the functionals differ in how far they favour a denser one. A phase that wasn't found may last in an orientation that fits less well. Two cells' levels are lined up by the mean electrostatic potential at their O atoms. There is no vibrational, surface or interface energy.", "known_errors": ["The checks against measurements give mean differences, for r²SCAN+rVV10 unless another method is named. Our marks were set beforehand. A value's is in brackets, and changes between compositions or stresses have to be within 50% of their size, with 80% going the right way.", "The polar phase's lattice constants, against measured ones of HfO2 with Ce, Y or Zr and of ZrO2: 0.6% off on 16 values (mark 1%). This met our marks.", "The HSE06 gap, against a film of Hf0.5Zr0.5O2: 6% too high on 1 value (mark 10%). This met our marks.", "The tetragonal phase's energy over the monoclinic's at 0 K, against the heats of that change in hot HfO2 and ZrO2: 28% too high on 2 values (mark 30%); the change is 98% off. This missed our marks.", "Whether the dopants with which one lab found a high remanent polarisation (Y, La, Sr, Ba, Nd, Sm and Er) favour polar over monoclinic HfO2, at 6.25%, more than those with a low one (Al, Ga, In, Mg, Co and Ni): 42 of 42 pairs go the right way. This met our marks. The order within either group wasn't tested.", "Which way HfO2's phases move with more Y, Sr, Ba, Mg or Ce, against experiment: 5 of 6 go the right way. This met our marks. The wrong one is Mg's.", "Other dopants weren't checked, nor the effects of vacancies or strain.", "VASP's r²SCAN+rVV10 differs by 6% on 23 energies (of 36 meV per formula unit on average).", "In undoped crystals, on 33 energies (of 47 meV per formula unit on average), the differences from the RPA are 6% for r²SCAN+rVV10, 33% for r²SCAN, 13% for PBEsol, 35% for LDA and 50% for HSE06.", "A doped cell's stress-free phases are searched twice, the second time harder. So a lower form may remain.", "Another quasi-random arrangement of the dopants changed 84 energies between phases by 24% on average, and 28 meV per formula unit at most."], "energy_over_the_polar_phase_meV_per_formula_unit": {"monoclinic (P2₁/c)": {"r²SCAN+rVV10": 57.3, "r²SCAN": 57.7, "PBEsol": 52.4, "LDA": 57.5, "HSE06": 62.9, "methods_agree_on_the_sign": "yes"}, "antipolar orthorhombic (Pbca)": {"r²SCAN+rVV10": -12.3, "r²SCAN": -9.2, "PBEsol": -9.8, "LDA": -11.3, "HSE06": -6.8, "methods_agree_on_the_sign": "yes"}, "tetragonal (P4₂/nmc)": {"r²SCAN+rVV10": 18.5, "r²SCAN": 21.7, "PBEsol": 17.7, "LDA": 4.0, "HSE06": 22.2, "methods_agree_on_the_sign": "yes"}, "best-oriented polar": {"r²SCAN+rVV10": 0.0, "r²SCAN": 0.0, "PBEsol": 0.0, "LDA": 0.0, "HSE06": 0.0, "methods_agree_on_the_sign": "too close to tell"}}, "lowest_of_these": {"r²SCAN+rVV10": "antipolar", "r²SCAN": "antipolar", "PBEsol": "antipolar", "LDA": "antipolar", "HSE06": "antipolar"}, "changes": {"from": "ZrO2 with Sr on 3.12% of the cation sites and compensating vacancies on 1.56% of the O sites, stress-free", "the monoclinic (P2₁/c) phase's energy over that of the polar phase in the film's named orientation, in meV per formula unit": {"r²SCAN+rVV10": 79.6, "r²SCAN": 95.7, "PBEsol": 92.4, "LDA": 84.2, "HSE06": 113.1, "methods_agree_on_the_sign": "yes"}, "the antipolar orthorhombic (Pbca) phase's energy over that of the polar phase in the film's named orientation, in meV per formula unit": {"r²SCAN+rVV10": 0.9, "r²SCAN": 0.9, "PBEsol": 0.8, "LDA": 0.8, "HSE06": 1.0, "methods_agree_on_the_sign": "too close to tell"}, "the tetragonal (P4₂/nmc) phase's energy over that of the polar phase in the film's named orientation, in meV per formula unit": {"r²SCAN+rVV10": 0.0, "r²SCAN": -0.6, "PBEsol": 0.1, "LDA": 2.3, "HSE06": -0.5, "methods_agree_on_the_sign": "too close to tell"}, "the polar phase's gap, in eV": {"r²SCAN+rVV10": 0.0, "r²SCAN": 0.0, "PBEsol": -0.01, "LDA": 0.0, "HSE06": 0.0, "methods_agree_on_the_sign": "too close to tell"}, "the polar phase's last filled and first empty levels, in eV": {"HSE06": [0.0, 0.0]}}, "phases": {"polar orthorhombic (Pca2₁)": {"search": "PET-MAD relaxed 17 starts, of which 17 kept this phase, and r²SCAN+rVV10 refined 1.", "r²SCAN+rVV10": {"a_b_c_A": [5.281, 5.066, 5.105], "volume_per_cation_site_A3": 34.15, "by_element": {"Sr": {"coordination": 6.3, "bond_A": 2.443, "bader_charge_e": 1.59}, "Zr": {"coordination": 6.6, "bond_A": 2.143, "bader_charge_e": 2.69}, "O": {"coordination": 3.3, "bond_A": 2.144, "bader_charge_e": -1.35}}, "mean_anion_shifts_from_fluorite_A": {"tetragonal_along_a": 0.351, "polar_along_c": 0.281, "antipolar_along_c": 0.276}, "mean_stress_in_the_plane_GPa": 0.0, "rms_shift_from_the_pure_phase_A": 0.1}, "r²SCAN": {"a_b_c_A": [5.296, 5.078, 5.12]}, "PBEsol": {"a_b_c_A": [5.266, 5.057, 5.093]}, "LDA": {"a_b_c_A": [5.222, 5.022, 5.053]}, "gap_eV": {"r²SCAN+rVV10": 3.96, "r²SCAN": 4.0, "PBEsol": 3.51, "LDA": 3.49, "HSE06": 5.07}, "lowest_sites_found": [{"what": "anion vacancy", "bonded_sites": ["Sr", "Zr", "Zr"], "nearest_dopant_A": 2.0}]}, "monoclinic (P2₁/c)": {"search": "PET-MAD relaxed 31 starts, of which 24 kept this phase, and r²SCAN+rVV10 refined 8.", "r²SCAN+rVV10": {"a_b_c_A": [5.095, 5.301, 4.949], "angles_deg": [89.1, 94.0, 89.5], "volume_per_cation_site_A3": 33.33, "by_element": {"Sr": {"coordination": 5.8, "bond_A": 2.417, "bader_charge_e": 1.58}, "Zr": {"coordination": 6.5, "bond_A": 2.126, "bader_charge_e": 2.67}, "O": {"coordination": 3.3, "bond_A": 2.124, "bader_charge_e": -1.34}}, "mean_stress_in_the_plane_GPa": -7.3}, "r²SCAN": {"a_b_c_A": [5.117, 5.314, 4.958], "angles_deg": [89.1, 94.0, 89.4]}, "PBEsol": {"a_b_c_A": [5.083, 5.294, 4.932], "angles_deg": [89.1, 94.0, 89.4]}, "LDA": {"a_b_c_A": [5.031, 5.257, 4.899], "angles_deg": [89.0, 94.1, 89.5]}, "gap_eV": {"r²SCAN+rVV10": 4.03, "r²SCAN": 4.11, "PBEsol": 3.56, "LDA": 3.48, "HSE06": 5.12}, "last_filled_and_first_empty_levels'_shifts_from_the_polar_phase_eV": {"HSE06": [-0.09, -0.04]}, "lowest_sites_found": [{"what": "anion vacancy", "bonded_sites": ["Sr", "Zr", "Zr"], "nearest_dopant_A": 2.1}]}, "antipolar orthorhombic (Pbca)": {"search": "PET-MAD relaxed 20 starts, of which 20 kept this phase, and r²SCAN+rVV10 refined 2.", "r²SCAN+rVV10": {"a_b_c_A": [5.277, 5.052, 5.111], "angles_deg": [90.1, 90.0, 90.2], "volume_per_cation_site_A3": 34.07, "by_element": {"Sr": {"coordination": 6.3, "bond_A": 2.456, "bader_charge_e": 1.6}, "Zr": {"coordination": 6.7, "bond_A": 2.148, "bader_charge_e": 2.69}, "O": {"coordination": 3.4, "bond_A": 2.148, "bader_charge_e": -1.35}}, "mean_stress_in_the_plane_GPa": 1.1}, "r²SCAN": {"a_b_c_A": [5.289, 5.065, 5.126], "angles_deg": [90.1, 90.0, 90.2]}, "PBEsol": {"a_b_c_A": [5.264, 5.041, 5.099], "angles_deg": [90.1, 90.0, 90.2]}, "LDA": {"a_b_c_A": [5.224, 5.006, 5.058], "angles_deg": [90.1, 89.9, 90.2]}, "gap_eV": {"r²SCAN+rVV10": 4.24, "r²SCAN": 4.26, "PBEsol": 3.72, "LDA": 3.68, "HSE06": 5.35}, "last_filled_and_first_empty_levels'_shifts_from_the_polar_phase_eV": {"HSE06": [-0.1, 0.18]}, "lowest_sites_found": [{"what": "anion vacancy", "bonded_sites": ["Sr", "Zr", "Zr"], "nearest_dopant_A": 2.0}]}, "tetragonal (P4₂/nmc)": {"search": "PET-MAD relaxed 19 starts, of which 19 kept this phase, and r²SCAN+rVV10 refined 3.", "r²SCAN+rVV10": {"a_b_c_A": [5.209, 5.107, 5.103], "angles_deg": [89.6, 90.8, 90.4], "volume_per_cation_site_A3": 33.93, "by_element": {"Sr": {"coordination": 7.2, "bond_A": 2.472, "bader_charge_e": 1.59}, "Zr": {"coordination": 6.6, "bond_A": 2.151, "bader_charge_e": 2.69}, "O": {"coordination": 3.3, "bond_A": 2.154, "bader_charge_e": -1.35}}, "mean_stress_in_the_plane_GPa": 0.7, "rms_shift_from_the_pure_phase_A": 0.18, "share_of_Hf_and_Zr_with_eight_bonds_of_those_that_vacancies_allow": 0.85}, "r²SCAN": {"a_b_c_A": [5.231, 5.118, 5.114], "angles_deg": [89.6, 90.8, 90.3]}, "PBEsol": {"a_b_c_A": [5.19, 5.095, 5.091], "angles_deg": [89.6, 90.9, 90.4]}, "LDA": {"a_b_c_A": [5.132, 5.057, 5.052], "angles_deg": [89.6, 91.1, 90.6]}, "gap_eV": {"r²SCAN+rVV10": 4.41, "r²SCAN": 4.45, "PBEsol": 3.86, "LDA": 3.81, "HSE06": 5.55}, "last_filled_and_first_empty_levels'_shifts_from_the_polar_phase_eV": {"HSE06": [-0.03, 0.45]}, "lowest_sites_found": [{"what": "anion vacancy", "bonded_sites": ["Sr", "Zr", "Zr", "Zr"], "nearest_dopant_A": 2.1}]}, "best-oriented polar": {"search": "PET-MAD relaxed 22 starts, of which 22 kept this phase, and r²SCAN+rVV10 refined 2.", "r²SCAN+rVV10": {"a_b_c_A": [5.281, 5.066, 5.105], "volume_per_cation_site_A3": 34.15, "by_element": {"Sr": {"coordination": 6.3, "bond_A": 2.443, "bader_charge_e": 1.59}, "Zr": {"coordination": 6.6, "bond_A": 2.143, "bader_charge_e": 2.69}, "O": {"coordination": 3.3, "bond_A": 2.144, "bader_charge_e": -1.35}}, "mean_stress_in_the_plane_GPa": 0.0}, "r²SCAN": {"a_b_c_A": [5.296, 5.078, 5.12]}, "PBEsol": {"a_b_c_A": [5.266, 5.057, 5.093]}, "LDA": {"a_b_c_A": [5.222, 5.022, 5.053]}, "gap_eV": {"r²SCAN+rVV10": 3.96, "r²SCAN": 4.0, "PBEsol": 3.51, "LDA": 3.49, "HSE06": 5.07}, "last_filled_and_first_empty_levels'_shifts_from_the_polar_phase_eV": {"HSE06": [0.0, 0.0]}}, "non-polar orthorhombic (Pbcn)": {"not_found": "It wasn't found without stress, so it wasn't tried as a film."}}, "r²SCAN+rVV10_structure_of_the_polar_phase": {"cell_A": [[10.563, 0.001, -0.002], [0.0, 10.133, -0.002], [0.0, 0.001, 10.21]], "fractional_positions": {"Sr": "0.0007 0.9893 0.9988", "Zr": "0.0177 0.0099 0.4988; 0.9869 0.2409 0.2464; 0.9866 0.2426 0.7508; 0.0158 0.5146 0.0024; 0.0180 0.5041 0.4969; 0.9858 0.7401 0.2565; 0.9907 0.7332 0.7314; 0.2339 0.0108 0.2512; 0.2351 0.0106 0.7511; 0.2611 0.2391 0.9983; 0.2661 0.2408 0.4996; 0.2358 0.5100 0.2488; 0.2359 0.5073 0.7521; 0.2699 0.7443 0.0003; 0.2703 0.7442 0.5010; 0.5163 0.0117 0.9998; 0.5178 0.0112 0.4990; 0.4833 0.2427 0.2492; 0.4848 0.2418 0.7493; 0.5107 0.5052 0.0010; 0.5163 0.5082 0.5020; 0.4840 0.7428 0.2521; 0.4864 0.7431 0.7499; 0.7370 0.0143 0.2461; 0.7370 0.0128 0.7458; 0.7648 0.2452 0.0002; 0.7685 0.2422 0.4991; 0.7351 0.5062 0.2541; 0.7361 0.5089 0.7535; 0.7473 0.7381 0.0121; 0.7640 0.7438 0.5024", "O": "0.1364 0.1480 0.1299; 0.1176 0.1464 0.3764; 0.1344 0.1431 0.6227; 0.1246 0.1573 0.8689; 0.0668 0.4145 0.1793; 0.1850 0.4090 0.4283; 0.0690 0.4114 0.6777; 0.1848 0.4167 0.9335; 0.1343 0.6502 0.1251; 0.1182 0.6430 0.3765; 0.1368 0.6436 0.6228; 0.1112 0.6497 0.8736; 0.0733 0.9067 0.2115; 0.1897 0.9150 0.4443; 0.0630 0.9126 0.6916; 0.1963 0.9037 0.9232; 0.3852 0.1063 0.1238; 0.3683 0.1074 0.3756; 0.3862 0.1076 0.6248; 0.3684 0.1054 0.8751; 0.3181 0.3427 0.1802; 0.4350 0.3411 0.4313; 0.3179 0.3421 0.6798; 0.4322 0.3404 0.9281; 0.3850 0.6064 0.1273; 0.3672 0.6073 0.3761; 0.3864 0.6068 0.6264; 0.3649 0.6084 0.8756; 0.3227 0.8438 0.1797; 0.4366 0.8428 0.4290; 0.3206 0.8412 0.6803; 0.4456 0.8395 0.9314; 0.6309 0.1462 0.1237; 0.6185 0.1443 0.3729; 0.6349 0.1469 0.6231; 0.6137 0.1429 0.8743; 0.5675 0.4082 0.1795; 0.6835 0.4092 0.4305; 0.5695 0.4119 0.6834; 0.6839 0.4154 0.9316; 0.6296 0.6405 0.1322; 0.6154 0.6452 0.3800; 0.6374 0.6444 0.6303; 0.6118 0.6425 0.8797; 0.5777 0.9035 0.1723; 0.6866 0.9101 0.4262; 0.5707 0.9100 0.6773; 0.7055 0.9127 0.9280; 0.8732 0.1198 0.1305; 0.8698 0.1045 0.3759; 0.8861 0.1082 0.6231; 0.8573 0.1243 0.8664; 0.8199 0.3487 0.1773; 0.9337 0.3412 0.4258; 0.8174 0.3453 0.6749; 0.9291 0.3573 0.9218; 0.8799 0.6097 0.1253; 0.8647 0.6079 0.3768; 0.8849 0.6015 0.6239; 0.8674 0.6452 0.8777; 0.8311 0.8510 0.1641; 0.9364 0.8355 0.4401; 0.8219 0.8425 0.6823"}}, "run_times": ["one phase's search with PET-MAD, and its r²SCAN+rVV10 relaxations in our DFT code, 5 runs (95 atoms): 446 to 1,224 s each on 4 vCPUs (AMD EPYC).", "one phase's search with PET-MAD, and its r²SCAN+rVV10 relaxations in our DFT code, 5 runs (95 atoms): 501 to 1,736 s each on 8 vCPUs (AMD EPYC, Intel Xeon).", "tighter r²SCAN+rVV10 relaxations of the phases in our DFT code, 6 runs (95 atoms): 48 to 242 s each on 8 vCPUs (AMD EPYC, Intel Xeon).", "one phase's r²SCAN+rVV10 relaxations in our DFT code as a clamped film, with starts and steps from PET-MAD, 6 runs (95 atoms): 113 to 654 s each on 8 vCPUs (AMD EPYC, Intel Xeon).", "r²SCAN+rVV10 single points in our DFT code, with a search for lower electronic states and Bader charges (95 atoms): 1,044 s on 8 vCPUs (AMD EPYC).", "the phases, bands and saddle relaxed again in r²SCAN, in our DFT code, with steps from PET-MAD, 2 runs (95 atoms): 79 to 1,794 s each on 8 vCPUs (AMD EPYC, Intel Xeon).", "tighter r²SCAN relaxations of the phases in our DFT code, 2 runs (95 atoms): 47 to 418 s each on 8 vCPUs (AMD EPYC, Intel Xeon).", "r²SCAN single points in our DFT code, with a search for lower electronic states (95 atoms): 450 s on 8 vCPUs (AMD EPYC).", "the phases, bands and saddle relaxed again in PBEsol, in our DFT code, with steps from PET-MAD, 2 runs (95 atoms): 62 to 3,817 s each on 8 vCPUs (AMD EPYC, Intel Xeon).", "tighter PBEsol relaxations of the phases in our DFT code, 2 runs (95 atoms): 32 to 209 s each on 8 vCPUs (AMD EPYC, Intel Xeon).", "PBEsol single points in our DFT code, with a search for lower electronic states (95 atoms): 111 s on 8 vCPUs (AMD EPYC).", "the phases, bands and saddle relaxed again in LDA, in our DFT code, with steps from PET-MAD, 2 runs (95 atoms): 61 to 2,168 s each on 8 vCPUs (AMD EPYC, Intel Xeon).", "tighter LDA relaxations of the phases in our DFT code, 2 runs (95 atoms): 36 to 193 s each on 8 vCPUs (AMD EPYC, Intel Xeon).", "LDA single points in our DFT code, with a search for lower electronic states (95 atoms): 89 s on 8 vCPUs (AMD EPYC).", "HSE06 single points in our DFT code, with a search for lower electronic states (95 atoms): 1,556 s on 16 vCPUs (AMD EPYC).", "HSE06 single points in our DFT code, with a search for lower electronic states (95 atoms): 57 s on one H100."]}